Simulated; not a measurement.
{"series": "on bare Ru(0001): first MCl₅ dissociates at its bond to Cl; and in this step the fragment gives Cl to the face", "what_changes": "the central atom M", "about": "These values are gathered from the members' own records, and the series may have further members that aren't given here. A pair of members is compared in the methods that have both. The methods disagree on it if two put it in opposite orders, each by more than any stated margin, and it's otherwise too close to tell if one is within that margin. Signs are counted likewise. A percentage is null where the mean size is within the margin. Agreement between methods doesn't show that they're right.", "quantities": [{"quantity": "the reaction energy, in eV", "methods_and_checks": ["Plane-wave PAW DFT on slabs in the DFT code, with no zero-point terms. A learned potential proposed the structures, r²SCAN+rVV10 converged them, and any other method is a single point on those. This sort of step hasn't been checked against measurements. Where 17 of our saddles' energies from the gas were set against experiments, mostly for small molecules on silicon and metals, r²SCAN+rVV10 was off by 0.38 eV on average (70% of their mean size), and too low in 16. On the same structures the error was 0.30 eV (55%) in rev-vdW-DF2, 0.28 eV (51%) in RPBE. RPBE has no dispersion term, so can put a state that dispersion binds, as it does a large adsorbed molecule, far too high. The methods' agreement is therefore also counted without it."], "members": [{"member": "Mo", "note": "Its own record lists a doubt.", "r²SCAN+rVV10": -0.06, "rev-vdW-DF2": -0.26, "RPBE": -0.14}, {"member": "W", "note": "Its own record lists a doubt. It counts from a metastable form of the surface, which other members may not.", "r²SCAN+rVV10": -0.58, "rev-vdW-DF2": -0.52, "RPBE": -0.45}], "agreement": {"margin": 0.03, "all methods but RPBE": {"on_each_member's_sign": {"agree": 2, "disagree": 0}, "on_each_pair's_order": {"agree": 1, "disagree": 0}}, "all methods": {"on_each_member's_sign": {"agree": 2, "disagree": 0}, "on_each_pair's_order": {"agree": 1, "disagree": 0}}, "rev-vdW-DF2 against r²SCAN+rVV10": {"on_each_member's_sign": {"agree": 2, "disagree": 0}, "on_each_pair's_order": {"agree": 1, "disagree": 0}, "mean_difference": -0.07, "mean_absolute_difference_as_percent_of_the_mean_size": 40.6, "mean_absolute_difference_in_changes_between_members_as_percent_of_their_mean_size": 50.0}, "RPBE against r²SCAN+rVV10": {"on_each_member's_sign": {"agree": 2, "disagree": 0}, "on_each_pair's_order": {"agree": 1, "disagree": 0}, "mean_difference": 0.025, "mean_absolute_difference_as_percent_of_the_mean_size": 32.8, "mean_absolute_difference_in_changes_between_members_as_percent_of_their_mean_size": 40.4}}}]}